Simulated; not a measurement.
{"material": "amorphous Ba₀.₇Al₀.₃O₁.₁₅ on GaN", "family": "amorphous insulators on GaN and silicon carbide", "design": {"channel": "GaN", "host": "Ba", "guest": "Al", "share": 0.3, "nitrogen": 0}, "what": "one periodic stack of amorphous Ba₀.₇Al₀.₃O₁.₁₅ and GaN(0001), with two interfaces", "formula": "Al14Ba33Ga120H18N120O63", "method": "Quenched from the melt with the learned potential PET-MAD, and partly relaxed in r²SCAN with the channel's inner planes held. The barriers use this stack's line-up, HSE06 edges for the channel, and dielectric-dependent PBE0 edges for the vibrating glass. The channel is two mirrored halves, whose backs are capped with hydrogen and face each other across a gap.", "check_against_measurements": {"summary": "Barriers for holes were compared with 18 photoemission values from three groups, mostly of simple oxides on GaN. A change of insulator within one group's values was 0.63 eV off, against 1.03 eV for predicting no change, but among the metal oxides alone it was hardly better than predicting no change. Barriers for electrons failed the same check (1.6 eV off, no better than no change), and oxynitrides, the interface's own dipole and the other properties are unchecked.", "properties": {"barrier for holes": {"bar": "missed, with an error in a change of 0.63 eV, where 0.5 was allowed and predicting no change gives 1.03", "least_change_taken_as_resolved": "0.65 eV"}}, "failed": {"barrier for electrons": "an error in a change of 1.63 eV, against a bar of 0.50 and 1.60 for predicting no change"}}, "known_limit": "Against 12 measured cases on GaN and SiC, ten of this method's conduction edges were within about 0.8 eV, as often high as low. MgO's was about 3 eV too low, and that of an oxide of Al and Ti 1.5 eV too high. So a change in the barrier for electrons between insulators was no better than predicting none.", "caveats": ["By our own rule, a cell is partly crystallised if its cations' strongest Bragg peak is over half a perfect crystal's. Glassy ones have 0.15 to 0.4 of it, and some lie between.", "The hybrid's gaps of these glasses can miss those of real films by about 2 eV either way. Silica's is 9.9 eV against a measured 8.9 (Afanas'ev and Stesmans, 2000), and MgO's barriers on GaN are 2.3 eV for holes and 0.1 for electrons, against a measured 1.2 and 2.8 (Supardan and colleagues, 2019)."], "quench_ps": 13.8, "partly_crystallised": false, "strongest_bragg_peak_of_the_cations": 0.208, "barriers_ev": {"electrons": 1.659, "holes": -0.086}, "r2scan_gap_at_one_k_point_ev": 1.195, "largest_force_left_ev_angstrom": 0.112, "structure_from_learned_potential": {"lattice_angstrom": [[9.567, 5.524, 0.0], [-9.567, 5.524, 0.0], [0.0, 0.0, 51.472]], "sites_fractional": [["Ga", 0.9992, 0.4987, 0.5468], ["Ga", 0.1689, 0.837, 0.5489], ["Ga", 0.999, 0.9978, 0.5351], ["Ga", 0.1672, 0.3337, 0.5344], ["Ga", 0.3378, 0.6752, 0.5475], ["Ga", 0.3353, 0.1641, 0.5453], ["Ga", 0.4993, 0.4965, 0.5456], ["Ga", 0.6673, 0.829, 0.5451], ["Ga", 0.5078, 0.0037, 0.5463], ["Ga", 0.6677, 0.3341, 0.5451], ["Ga", 0.8319, 0.6651, 0.548], ["Ga", 0.8514, 0.1655, 0.5473], ["N", 0.1678, 0.6691, 0.5347], ["N", 0.3371, 0.9991, 0.5336], ["N", 0.1693, 0.1657, 0.5313], ["N", 0.335, 0.5044, 0.533], ["N", 0.5028, 0.8347, 0.5326], ["N", 0.4985, 0.331, 0.5319], ["N", 0.6655, 0.6622, 0.533], ["N", 0.8312, 0.9958, 0.5312], ["N", 0.6794, 0.1691, 0.5344], ["N", 0.835, 0.5019, 0.5334], ["N", 0.0013, 0.8311, 0.5327], ["N", 0.0011, 0.335, 0.531], ["Ga", 0.1671, 0.667, 0.4961], ["Ga", 0.3338, 0.9987, 0.4955], ["Ga", 0.1694, 0.1662, 0.4922], ["Ga", 0.3381, 0.5054, 0.494], ["Ga", 0.5, 0.8338, 0.4951], ["Ga", 0.5005, 0.3334, 0.4946], ["Ga", 0.6675, 0.6663, 0.4952], ["Ga", 0.8295, 0.9996, 0.4934], ["Ga", 0.6679, 0.1668, 0.4958], ["Ga", 0.8333, 0.5003, 0.4955], ["Ga", 0.0001, 0.8284, 0.4942], ["Ga", 0.996, 0.3337, 0.4934], ["N", 0.0, 0.5, 0.4822], ["N", 0.1667, 0.8333, 0.4822], ["N", 0.0, 0.0, 0.4822], ["N", 0.1667, 0.3333, 0.4822], ["N", 0.3333, 0.6667, 0.4822], ["N", 0.3333, 0.1667, 0.4822], ["N", 0.5, 0.5, 0.4822], ["N", 0.6667, 0.8333, 0.4822], ["N", 0.5, 0.0, 0.4822], ["N", 0.6667, 0.3333, 0.4822], ["N", 0.8333, 0.6667, 0.4822], ["N", 0.8333, 0.1667, 0.4822], ["Ga", 0.0, 0.5, 0.4442], ["Ga", 0.1667, 0.8333, 0.4442], ["Ga", 0.0, 0.0, 0.4442], ["Ga", 0.1667, 0.3333, 0.4442], ["Ga", 0.3333, 0.6667, 0.4442], ["Ga", 0.3333, 0.1667, 0.4442], ["Ga", 0.5, 0.5, 0.4442], ["Ga", 0.6667, 0.8333, 0.4442], ["Ga", 0.5, 0.0, 0.4442], ["Ga", 0.6667, 0.3333, 0.4442], ["Ga", 0.8333, 0.6667, 0.4442], ["Ga", 0.8333, 0.1667, 0.4442], ["N", 0.1667, 0.6667, 0.4318], ["N", 0.3333, 1.0, 0.4318], ["N", 0.1667, 0.1667, 0.4318], ["N", 0.3333, 0.5, 0.4318], ["N", 0.5, 0.8333, 0.4318], ["N", 0.5, 0.3333, 0.4318], ["N", 0.6667, 0.6667, 0.4318], ["N", 0.8333, 1.0, 0.4318], ["N", 0.6667, 0.1667, 0.4318], ["N", 0.8333, 0.5, 0.4318], ["N", 0.0, 0.8333, 0.4318], ["N", 1.0, 0.3333, 0.4318], ["Ga", 0.1667, 0.6667, 0.3937], ["Ga", 0.3333, 1.0, 0.3937], ["Ga", 0.1667, 0.1667, 0.3937], ["Ga", 0.3333, 0.5, 0.3937], ["Ga", 0.5, 0.8333, 0.3937], ["Ga", 0.5, 0.3333, 0.3937], ["Ga", 0.6667, 0.6667, 0.3937], ["Ga", 0.8333, 1.0, 0.3937], ["Ga", 0.6667, 0.1667, 0.3937], ["Ga", 0.8333, 0.5, 0.3937], ["Ga", 0.0, 0.8333, 0.3937], ["Ga", 1.0, 0.3333, 0.3937], ["N", 0.0, 0.5, 0.3813], ["N", 0.1667, 0.8333, 0.3813], ["N", 0.0, 0.0, 0.3813], ["N", 0.1667, 0.3333, 0.3813], ["N", 0.3333, 0.6667, 0.3813], ["N", 0.3333, 0.1667, 0.3813], ["N", 0.5, 0.5, 0.3813], ["N", 0.6667, 0.8333, 0.3813], ["N", 0.5, 0.0, 0.3813], ["N", 0.6667, 0.3333, 0.3813], ["N", 0.8333, 0.6667, 0.3813], ["N", 0.8333, 0.1667, 0.3813], ["Ga", 0.0, 0.5, 0.3433], ["Ga", 0.1667, 0.8333, 0.3433], ["Ga", 0.0, 0.0, 0.3433], ["Ga", 0.1667, 0.3333, 0.3433], ["Ga", 0.3333, 0.6667, 0.3433], ["Ga", 0.3333, 0.1667, 0.3433], ["Ga", 0.5, 0.5, 0.3433], ["Ga", 0.6667, 0.8333, 0.3433], ["Ga", 0.5, 0.0, 0.3433], ["Ga", 0.6667, 0.3333, 0.3433], ["Ga", 0.8333, 0.6667, 0.3433], ["Ga", 0.8333, 0.1667, 0.3433], ["N", 0.1667, 0.6667, 0.3308], ["N", 0.3333, 1.0, 0.3308], ["N", 0.1667, 0.1667, 0.3308], ["N", 0.3333, 0.5, 0.3308], ["N", 0.5, 0.8333, 0.3308], ["N", 0.5, 0.3333, 0.3308], ["N", 0.6667, 0.6667, 0.3308], ["N", 0.8333, 1.0, 0.3308], ["N", 0.6667, 0.1667, 0.3308], ["N", 0.8333, 0.5, 0.3308], ["N", 0.0, 0.8333, 0.3308], ["N", 1.0, 0.3333, 0.3308], ["H", 0.3333, 1.0, 0.311], ["H", 0.1667, 0.1667, 0.311], ["H", 0.3333, 0.5, 0.311], ["H", 0.5, 0.8333, 0.311], ["H", 0.6667, 0.6667, 0.311], ["H", 0.6667, 0.1667, 0.311], ["H", 0.8333, 0.5, 0.311], ["H", 0.0, 0.8333, 0.311], ["H", 1.0, 0.3333, 0.311], ["Ga", 0.998, 0.4975, 0.9968], ["Ga", 0.1798, 0.828, 0.0017], ["Ga", 0.0096, 0.0054, 0.9988], ["Ga", 0.1702, 0.3407, 0.0075], ["Ga", 0.3261, 0.6889, 0.0021], ["Ga", 0.3426, 0.1685, 0.9993], ["Ga", 0.4919, 0.5032, 0.9981], ["Ga", 0.6711, 0.8335, 0.9973], ["Ga", 0.5026, 0.0032, 0.9969], ["Ga", 0.6697, 0.3446, 0.9998], ["Ga", 0.8436, 0.6755, 0.9991], ["Ga", 0.8306, 0.1647, 0.0067], ["N", 0.1519, 0.6547, 0.0157], ["N", 0.3402, 0.0031, 0.0128], ["N", 0.1748, 0.1735, 0.0114], ["N", 0.3309, 0.5146, 0.0126], ["N", 0.5083, 0.8405, 0.011], ["N", 0.4993, 0.3398, 0.0123], ["N", 0.6677, 0.6669, 0.0109], ["N", 0.8378, 0.9999, 0.0121], ["N", 0.6677, 0.1725, 0.0125], ["N", 0.8381, 0.5058, 0.0116], ["N", 0.0135, 0.8418, 0.0121], ["N", 0.9982, 0.3317, 0.0131], ["Ga", 0.1643, 0.6647, 0.052], ["Ga", 0.3346, 0.0004, 0.0504], ["Ga", 0.1679, 0.165, 0.0508], ["Ga", 0.3362, 0.5043, 0.0512], ["Ga", 0.5026, 0.8356, 0.0498], ["Ga", 0.5, 0.3345, 0.05], ["Ga", 0.667, 0.6664, 0.0493], ["Ga", 0.8336, 0.9976, 0.0508], ["Ga", 0.6641, 0.1672, 0.0508], ["Ga", 0.8347, 0.5013, 0.0497], ["Ga", 0.0018, 0.8335, 0.0501], ["Ga", 0.9994, 0.3354, 0.0519], ["N", 0.0, 0.5, 0.0629], ["N", 0.1667, 0.8333, 0.0629], ["N", 0.0, 0.0, 0.0629], ["N", 0.1667, 0.3333, 0.0629], ["N", 0.3333, 0.6667, 0.0629], ["N", 0.3333, 0.1667, 0.0629], ["N", 0.5, 0.5, 0.0629], ["N", 0.6667, 0.8333, 0.0629], ["N", 0.5, 0.0, 0.0629], ["N", 0.6667, 0.3333, 0.0629], ["N", 0.8333, 0.6667, 0.0629], ["N", 0.8333, 0.1667, 0.0629], ["Ga", 0.0, 0.5, 0.1009], ["Ga", 0.1667, 0.8333, 0.1009], ["Ga", 0.0, 0.0, 0.1009], ["Ga", 0.1667, 0.3333, 0.1009], ["Ga", 0.3333, 0.6667, 0.1009], ["Ga", 0.3333, 0.1667, 0.1009], ["Ga", 0.5, 0.5, 0.1009], ["Ga", 0.6667, 0.8333, 0.1009], ["Ga", 0.5, 0.0, 0.1009], ["Ga", 0.6667, 0.3333, 0.1009], ["Ga", 0.8333, 0.6667, 0.1009], ["Ga", 0.8333, 0.1667, 0.1009], ["N", 0.1667, 0.6667, 0.1134], ["N", 0.3333, 1.0, 0.1134], ["N", 0.1667, 0.1667, 0.1134], ["N", 0.3333, 0.5, 0.1134], ["N", 0.5, 0.8333, 0.1134], ["N", 0.5, 0.3333, 0.1134], ["N", 0.6667, 0.6667, 0.1134], ["N", 0.8333, 1.0, 0.1134], ["N", 0.6667, 0.1667, 0.1134], ["N", 0.8333, 0.5, 0.1134], ["N", 0.0, 0.8333, 0.1134], ["N", 1.0, 0.3333, 0.1134], ["Ga", 0.1667, 0.6667, 0.1514], ["Ga", 0.3333, 1.0, 0.1514], ["Ga", 0.1667, 0.1667, 0.1514], ["Ga", 0.3333, 0.5, 0.1514], ["Ga", 0.5, 0.8333, 0.1514], ["Ga", 0.5, 0.3333, 0.1514], ["Ga", 0.6667, 0.6667, 0.1514], ["Ga", 0.8333, 1.0, 0.1514], ["Ga", 0.6667, 0.1667, 0.1514], ["Ga", 0.8333, 0.5, 0.1514], ["Ga", 0.0, 0.8333, 0.1514], ["Ga", 1.0, 0.3333, 0.1514], ["N", 0.0, 0.5, 0.1638], ["N", 0.1667, 0.8333, 0.1638], ["N", 0.0, 0.0, 0.1638], ["N", 0.1667, 0.3333, 0.1638], ["N", 0.3333, 0.6667, 0.1638], ["N", 0.3333, 0.1667, 0.1638], ["N", 0.5, 0.5, 0.1638], ["N", 0.6667, 0.8333, 0.1638], ["N", 0.5, 0.0, 0.1638], ["N", 0.6667, 0.3333, 0.1638], ["N", 0.8333, 0.6667, 0.1638], ["N", 0.8333, 0.1667, 0.1638], ["Ga", 0.0, 0.5, 0.2018], ["Ga", 0.1667, 0.8333, 0.2018], ["Ga", 0.0, 0.0, 0.2018], ["Ga", 0.1667, 0.3333, 0.2018], ["Ga", 0.3333, 0.6667, 0.2018], ["Ga", 0.3333, 0.1667, 0.2018], ["Ga", 0.5, 0.5, 0.2018], ["Ga", 0.6667, 0.8333, 0.2018], ["Ga", 0.5, 0.0, 0.2018], ["Ga", 0.6667, 0.3333, 0.2018], ["Ga", 0.8333, 0.6667, 0.2018], ["Ga", 0.8333, 0.1667, 0.2018], ["N", 0.1667, 0.6667, 0.2143], ["N", 0.3333, 1.0, 0.2143], ["N", 0.1667, 0.1667, 0.2143], ["N", 0.3333, 0.5, 0.2143], ["N", 0.5, 0.8333, 0.2143], ["N", 0.5, 0.3333, 0.2143], ["N", 0.6667, 0.6667, 0.2143], ["N", 0.8333, 1.0, 0.2143], ["N", 0.6667, 0.1667, 0.2143], ["N", 0.8333, 0.5, 0.2143], ["N", 0.0, 0.8333, 0.2143], ["N", 1.0, 0.3333, 0.2143], ["H", 0.3333, 1.0, 0.2341], ["H", 0.1667, 0.1667, 0.2341], ["H", 0.3333, 0.5, 0.2341], ["H", 0.5, 0.8333, 0.2341], ["H", 0.6667, 0.6667, 0.2341], ["H", 0.6667, 0.1667, 0.2341], ["H", 0.8333, 0.5, 0.2341], ["H", 0.0, 0.8333, 0.2341], ["H", 1.0, 0.3333, 0.2341], ["O", 0.2843, 0.2732, 0.7062], ["O", 0.8918, 0.3721, 0.8053], ["Al", 0.5417, 0.3234, 0.8934], ["Ba", 0.6369, 0.6339, 0.6157], ["O", 0.856, 0.807, 0.7833], ["Al", 0.3503, 0.8011, 0.8811], ["O", 0.6575, 0.058, 0.8285], ["Ba", 0.3654, 0.6715, 0.6538], ["O", 0.3457, 0.9345, 0.8271], ["O", 0.4413, 0.2136, 0.8672], ["Ba", 0.9916, 0.6333, 0.6137], ["Ba", 0.1817, 0.4029, 0.5939], ["O", 0.9549, 0.5828, 0.7067], ["O", 0.6335, 0.3261, 0.58], ["O", 0.2138, 0.6151, 0.6948], ["O", 0.4364, 0.4937, 0.9646], ["Ba", 0.3314, 0.8825, 0.773], ["O", 0.1554, 0.858, 0.5835], ["O", 0.4693, 0.4641, 0.5808], ["Ba", 0.599, 0.6533, 0.7897], ["O", 0.1388, 0.0244, 0.6415], ["O", 0.7758, 0.1358, 0.8838], ["O", 0.0206, 0.7468, 0.8265], ["O", 0.1643, 0.0093, 0.8538], ["O", 0.3581, 0.1477, 0.9638], ["Al", 0.1782, 0.9102, 0.829], ["O", 0.4536, 0.4086, 0.9054], ["Al", 0.0265, 0.8752, 0.6604], ["Al", 0.8661, 0.8632, 0.9504], ["Ba", 0.9697, 0.9522, 0.5988], ["O", 0.2794, 0.7874, 0.9744], ["O", 0.6582, 0.3517, 0.9647], ["O", 0.5586, 0.8629, 0.6268], ["Al", 0.4854, 0.9026, 0.8292], ["O", 0.1545, 0.9676, 0.7978], ["O", 0.9687, 0.8913, 0.6916], ["O", 0.1761, 0.3365, 0.8359], ["Ba", 0.0425, 0.1168, 0.7207], ["Ba", 0.3197, 0.2354, 0.8183], ["Ba", 0.2593, 0.5751, 0.9426], ["O", 0.2401, 0.8348, 0.7166], ["Ba", 0.8774, 0.7669, 0.8694], ["Ba", 0.6956, 0.0989, 0.7236], ["O", 0.5159, 0.8807, 0.8635], ["Al", 0.1165, 0.7088, 0.6939], ["Al", 0.5275, 0.1929, 0.9514], ["O", 0.8447, 0.4118, 0.6414], ["O", 0.4515, 0.7712, 0.8073], ["Ba", 0.0341, 0.1573, 0.8743], ["Ba", 0.8756, 0.3635, 0.9141], ["Al", 0.9996, 0.7962, 0.7935], ["Ba", 0.6505, 0.5564, 0.936], ["Ba", 0.8871, 0.7357, 0.7348], ["Ba", 0.7154, 0.4708, 0.6745], ["Ba", 0.2361, 0.2625, 0.9373], ["Ba", 0.9848, 0.3729, 0.6739], ["Al", 0.3434, 0.75, 0.716], ["O", 0.5549, 0.2165, 0.9183], ["Ba", 0.7296, 0.8853, 0.6698], ["O", 0.3675, 0.6903, 0.5834], ["Al", 0.2897, 0.0632, 0.8793], ["O", 0.1796, 0.4246, 0.6394], ["O", 0.121, 0.3763, 0.9082], ["O", 0.9925, 0.4624, 0.5812], ["Ba", 0.8972, 0.158, 0.7993], ["O", 0.5657, 0.4087, 0.8055], ["O", 0.0407, 0.6979, 0.7717], ["O", 0.6699, 0.8362, 0.5805], ["O", 0.7185, 0.4488, 0.8853], ["Ba", 0.1749, 0.9002, 0.9355], ["O", 0.6387, 0.5597, 0.7445], ["Al", 0.702, 0.009, 0.859], ["O", 0.8369, 0.6866, 0.5828], ["O", 0.876, 0.7197, 0.9646], ["Ba", 0.7635, 0.2328, 0.6065], ["O", 0.9303, 0.2269, 0.7512], ["O", 0.5312, 0.5816, 0.6673], ["O", 0.1155, 0.7748, 0.6629], ["O", 0.8598, 0.8318, 0.9174], ["O", 0.3992, 0.7429, 0.9091], ["O", 0.7078, 0.8516, 0.9621], ["O", 0.5071, 0.8361, 0.7013], ["Ba", 0.3366, 0.0058, 0.6162], ["Ba", 0.2892, 0.2861, 0.6561], ["Ba", 0.1376, 0.5693, 0.8203], ["Ba", 0.6956, 0.3237, 0.8372], ["O", 0.8775, 0.1241, 0.6889], ["O", 0.3317, 0.6649, 0.7453], ["O", 0.0144, 0.4706, 0.9629], ["O", 0.6447, 0.2696, 0.703], ["O", 0.5196, 0.994, 0.582], ["Ba", 0.331, 0.5026, 0.8741], ["Al", 0.5268, 0.8462, 0.5934], ["Al", 0.4814, 0.319, 0.5924], ["O", 0.0158, 0.0134, 0.963], ["O", 0.2271, 0.6594, 0.8637], ["O", 0.4915, 0.1128, 0.7536], ["O", 0.3041, 0.9229, 0.8916], ["O", 0.3244, 0.1743, 0.5807], ["Ba", 0.667, 0.3607, 0.7645], ["O", 0.8746, 0.7864, 0.64], ["Ba", 0.0573, 0.5011, 0.7476], ["O", 0.4819, 0.3041, 0.6259], ["Ba", 0.6179, 0.9554, 0.9227], ["Ba", 0.4463, 0.5296, 0.7162], ["Ba", 0.3913, 0.1124, 0.7098], ["O", 0.1986, 0.0904, 0.9045], ["O", 0.5491, 0.0529, 0.9627], ["O", 0.8113, 0.9395, 0.8544], ["O", 0.9271, 0.1613, 0.579]]}, "structure_after_r2scan": {"lattice_angstrom": [[9.567, 5.524, 0.0], [-9.567, 5.524, 0.0], [0.0, 0.0, 51.472]], "sites_fractional": [["Ga", 0.9983, 0.4981, 0.547], ["Ga", 0.1678, 0.8358, 0.5493], ["Ga", 0.998, 0.9981, 0.5364], ["Ga", 0.1658, 0.3331, 0.5356], ["Ga", 0.3362, 0.6733, 0.5472], ["Ga", 0.3351, 0.1634, 0.5456], ["Ga", 0.4984, 0.4954, 0.5456], ["Ga", 0.6654, 0.8286, 0.5452], ["Ga", 0.5054, 0.0021, 0.5465], ["Ga", 0.6669, 0.3336, 0.5452], ["Ga", 0.8303, 0.6646, 0.5481], ["Ga", 0.8496, 0.1646, 0.547], ["N", 0.1668, 0.6683, 0.5345], ["N", 0.3356, 0.9983, 0.5335], ["N", 0.1688, 0.1654, 0.5315], ["N", 0.3343, 0.5032, 0.5328], ["N", 0.5013, 0.8341, 0.5325], ["N", 0.4979, 0.3301, 0.5318], ["N", 0.6639, 0.6619, 0.533], ["N", 0.83, 0.9946, 0.5311], ["N", 0.6775, 0.1678, 0.5345], ["N", 0.8341, 0.5015, 0.5334], ["N", 0.0005, 0.8313, 0.5329], ["N", 0.0001, 0.3345, 0.5309], ["Ga", 0.1669, 0.6671, 0.4963], ["Ga", 0.3336, 0.9986, 0.4957], ["Ga", 0.1692, 0.1662, 0.4927], ["Ga", 0.3375, 0.5048, 0.4943], ["Ga", 0.4999, 0.8339, 0.4952], ["Ga", 0.5004, 0.3333, 0.4947], ["Ga", 0.6671, 0.6662, 0.4954], ["Ga", 0.8298, 0.9993, 0.4936], ["Ga", 0.6677, 0.1666, 0.496], ["Ga", 0.8332, 0.5004, 0.4957], ["Ga", 0.0001, 0.8289, 0.4947], ["Ga", 0.9965, 0.3339, 0.4936], ["N", 0.0, 0.5, 0.4822], ["N", 0.1667, 0.8333, 0.4822], ["N", 0.0, 0.0, 0.4822], ["N", 0.1667, 0.3333, 0.4822], ["N", 0.3333, 0.6667, 0.4822], ["N", 0.3333, 0.1667, 0.4822], ["N", 0.5, 0.5, 0.4822], ["N", 0.6667, 0.8333, 0.4822], ["N", 0.5, 0.0, 0.4822], ["N", 0.6667, 0.3333, 0.4822], ["N", 0.8333, 0.6667, 0.4822], ["N", 0.8333, 0.1667, 0.4822], ["Ga", 0.0, 0.5, 0.4442], ["Ga", 0.1667, 0.8333, 0.4442], ["Ga", 0.0, 0.0, 0.4442], ["Ga", 0.1667, 0.3333, 0.4442], ["Ga", 0.3333, 0.6667, 0.4442], ["Ga", 0.3333, 0.1667, 0.4442], ["Ga", 0.5, 0.5, 0.4442], ["Ga", 0.6667, 0.8333, 0.4442], ["Ga", 0.5, 0.0, 0.4442], ["Ga", 0.6667, 0.3333, 0.4442], ["Ga", 0.8333, 0.6667, 0.4442], ["Ga", 0.8333, 0.1667, 0.4442], ["N", 0.1667, 0.6667, 0.4318], ["N", 0.3333, 1.0, 0.4318], ["N", 0.1667, 0.1667, 0.4318], ["N", 0.3333, 0.5, 0.4318], ["N", 0.5, 0.8333, 0.4318], ["N", 0.5, 0.3333, 0.4318], ["N", 0.6667, 0.6667, 0.4318], ["N", 0.8333, 1.0, 0.4318], ["N", 0.6667, 0.1667, 0.4318], ["N", 0.8333, 0.5, 0.4318], ["N", 0.0, 0.8333, 0.4318], ["N", 1.0, 0.3333, 0.4318], ["Ga", 0.1667, 0.6667, 0.3937], ["Ga", 0.3333, 1.0, 0.3937], ["Ga", 0.1667, 0.1667, 0.3937], ["Ga", 0.3333, 0.5, 0.3937], ["Ga", 0.5, 0.8333, 0.3937], ["Ga", 0.5, 0.3333, 0.3937], ["Ga", 0.6667, 0.6667, 0.3937], ["Ga", 0.8333, 1.0, 0.3937], ["Ga", 0.6667, 0.1667, 0.3937], ["Ga", 0.8333, 0.5, 0.3937], ["Ga", 0.0, 0.8333, 0.3937], ["Ga", 1.0, 0.3333, 0.3937], ["N", 0.0, 0.5, 0.3813], ["N", 0.1667, 0.8333, 0.3813], ["N", 0.0, 0.0, 0.3813], ["N", 0.1667, 0.3333, 0.3813], ["N", 0.3333, 0.6667, 0.3813], ["N", 0.3333, 0.1667, 0.3813], ["N", 0.5, 0.5, 0.3813], ["N", 0.6667, 0.8333, 0.3813], ["N", 0.5, 0.0, 0.3813], ["N", 0.6667, 0.3333, 0.3813], ["N", 0.8333, 0.6667, 0.3813], ["N", 0.8333, 0.1667, 0.3813], ["Ga", 0.0, 0.5, 0.3433], ["Ga", 0.1667, 0.8333, 0.3433], ["Ga", 0.0, 0.0, 0.3433], ["Ga", 0.1667, 0.3333, 0.3433], ["Ga", 0.3333, 0.6667, 0.3433], ["Ga", 0.3333, 0.1667, 0.3433], ["Ga", 0.5, 0.5, 0.3433], ["Ga", 0.6667, 0.8333, 0.3433], ["Ga", 0.5, 0.0, 0.3433], ["Ga", 0.6667, 0.3333, 0.3433], ["Ga", 0.8333, 0.6667, 0.3433], ["Ga", 0.8333, 0.1667, 0.3433], ["N", 0.1667, 0.6667, 0.3308], ["N", 0.3333, 1.0, 0.3308], ["N", 0.1667, 0.1667, 0.3308], ["N", 0.3333, 0.5, 0.3308], ["N", 0.5, 0.8333, 0.3308], ["N", 0.5, 0.3333, 0.3308], ["N", 0.6667, 0.6667, 0.3308], ["N", 0.8333, 1.0, 0.3308], ["N", 0.6667, 0.1667, 0.3308], ["N", 0.8333, 0.5, 0.3308], ["N", 0.0, 0.8333, 0.3308], ["N", 1.0, 0.3333, 0.3308], ["H", 0.3333, 1.0, 0.311], ["H", 0.1667, 0.1667, 0.311], ["H", 0.3333, 0.5, 0.311], ["H", 0.5, 0.8333, 0.311], ["H", 0.6667, 0.6667, 0.311], ["H", 0.6667, 0.1667, 0.311], ["H", 0.8333, 0.5, 0.311], ["H", 0.0, 0.8333, 0.311], ["H", 1.0, 0.3333, 0.311], ["Ga", 0.996, 0.4954, 0.997], ["Ga", 0.1775, 0.8241, 0.0012], ["Ga", 0.0045, 0.0008, 0.9983], ["Ga", 0.1695, 0.3392, 0.0066], ["Ga", 0.3238, 0.6837, 0.0013], ["Ga", 0.3385, 0.166, 0.9999], ["Ga", 0.4886, 0.5003, 0.9979], ["Ga", 0.6674, 0.831, 0.9986], ["Ga", 0.4996, 0.9998, 0.9965], ["Ga", 0.6678, 0.3414, 0.9989], ["Ga", 0.8388, 0.6718, 0.9985], ["Ga", 0.83, 0.1632, 0.0063], ["N", 0.1508, 0.6524, 0.0157], ["N", 0.3373, 0.9994, 0.0127], ["N", 0.1703, 0.1699, 0.0115], ["N", 0.3295, 0.5125, 0.013], ["N", 0.5043, 0.8382, 0.0114], ["N", 0.4983, 0.3375, 0.0123], ["N", 0.6647, 0.6636, 0.0113], ["N", 0.836, 0.9984, 0.0125], ["N", 0.6659, 0.1699, 0.012], ["N", 0.8349, 0.5031, 0.0114], ["N", 0.0105, 0.8377, 0.0115], ["N", 0.9975, 0.33, 0.0132], ["Ga", 0.1643, 0.6647, 0.0518], ["Ga", 0.3342, 0.9996, 0.0502], ["Ga", 0.1672, 0.1649, 0.0505], ["Ga", 0.3356, 0.504, 0.051], ["Ga", 0.5015, 0.8352, 0.0497], ["Ga", 0.5002, 0.3346, 0.0498], ["Ga", 0.6665, 0.6656, 0.0493], ["Ga", 0.8335, 0.9978, 0.0507], ["Ga", 0.6638, 0.167, 0.0504], ["Ga", 0.8342, 0.5011, 0.0493], ["Ga", 0.0016, 0.8329, 0.0496], ["Ga", 0.9995, 0.3352, 0.0515], ["N", 0.0, 0.5, 0.0629], ["N", 0.1667, 0.8333, 0.0629], ["N", 0.0, 0.0, 0.0629], ["N", 0.1667, 0.3333, 0.0629], ["N", 0.3333, 0.6667, 0.0629], ["N", 0.3333, 0.1667, 0.0629], ["N", 0.5, 0.5, 0.0629], ["N", 0.6667, 0.8333, 0.0629], ["N", 0.5, 0.0, 0.0629], ["N", 0.6667, 0.3333, 0.0629], ["N", 0.8333, 0.6667, 0.0629], ["N", 0.8333, 0.1667, 0.0629], ["Ga", 0.0, 0.5, 0.1009], ["Ga", 0.1667, 0.8333, 0.1009], ["Ga", 0.0, 0.0, 0.1009], ["Ga", 0.1667, 0.3333, 0.1009], ["Ga", 0.3333, 0.6667, 0.1009], ["Ga", 0.3333, 0.1667, 0.1009], ["Ga", 0.5, 0.5, 0.1009], ["Ga", 0.6667, 0.8333, 0.1009], ["Ga", 0.5, 0.0, 0.1009], ["Ga", 0.6667, 0.3333, 0.1009], ["Ga", 0.8333, 0.6667, 0.1009], ["Ga", 0.8333, 0.1667, 0.1009], ["N", 0.1667, 0.6667, 0.1134], ["N", 0.3333, 1.0, 0.1134], ["N", 0.1667, 0.1667, 0.1134], ["N", 0.3333, 0.5, 0.1134], ["N", 0.5, 0.8333, 0.1134], ["N", 0.5, 0.3333, 0.1134], ["N", 0.6667, 0.6667, 0.1134], ["N", 0.8333, 1.0, 0.1134], ["N", 0.6667, 0.1667, 0.1134], ["N", 0.8333, 0.5, 0.1134], ["N", 0.0, 0.8333, 0.1134], ["N", 1.0, 0.3333, 0.1134], ["Ga", 0.1667, 0.6667, 0.1514], ["Ga", 0.3333, 1.0, 0.1514], ["Ga", 0.1667, 0.1667, 0.1514], ["Ga", 0.3333, 0.5, 0.1514], ["Ga", 0.5, 0.8333, 0.1514], ["Ga", 0.5, 0.3333, 0.1514], ["Ga", 0.6667, 0.6667, 0.1514], ["Ga", 0.8333, 1.0, 0.1514], ["Ga", 0.6667, 0.1667, 0.1514], ["Ga", 0.8333, 0.5, 0.1514], ["Ga", 0.0, 0.8333, 0.1514], ["Ga", 1.0, 0.3333, 0.1514], ["N", 0.0, 0.5, 0.1638], ["N", 0.1667, 0.8333, 0.1638], ["N", 0.0, 0.0, 0.1638], ["N", 0.1667, 0.3333, 0.1638], ["N", 0.3333, 0.6667, 0.1638], ["N", 0.3333, 0.1667, 0.1638], ["N", 0.5, 0.5, 0.1638], ["N", 0.6667, 0.8333, 0.1638], ["N", 0.5, 0.0, 0.1638], ["N", 0.6667, 0.3333, 0.1638], ["N", 0.8333, 0.6667, 0.1638], ["N", 0.8333, 0.1667, 0.1638], ["Ga", 0.0, 0.5, 0.2018], ["Ga", 0.1667, 0.8333, 0.2018], ["Ga", 0.0, 0.0, 0.2018], ["Ga", 0.1667, 0.3333, 0.2018], ["Ga", 0.3333, 0.6667, 0.2018], ["Ga", 0.3333, 0.1667, 0.2018], ["Ga", 0.5, 0.5, 0.2018], ["Ga", 0.6667, 0.8333, 0.2018], ["Ga", 0.5, 0.0, 0.2018], ["Ga", 0.6667, 0.3333, 0.2018], ["Ga", 0.8333, 0.6667, 0.2018], ["Ga", 0.8333, 0.1667, 0.2018], ["N", 0.1667, 0.6667, 0.2143], ["N", 0.3333, 1.0, 0.2143], ["N", 0.1667, 0.1667, 0.2143], ["N", 0.3333, 0.5, 0.2143], ["N", 0.5, 0.8333, 0.2143], ["N", 0.5, 0.3333, 0.2143], ["N", 0.6667, 0.6667, 0.2143], ["N", 0.8333, 1.0, 0.2143], ["N", 0.6667, 0.1667, 0.2143], ["N", 0.8333, 0.5, 0.2143], ["N", 0.0, 0.8333, 0.2143], ["N", 1.0, 0.3333, 0.2143], ["H", 0.3333, 1.0, 0.2341], ["H", 0.1667, 0.1667, 0.2341], ["H", 0.3333, 0.5, 0.2341], ["H", 0.5, 0.8333, 0.2341], ["H", 0.6667, 0.6667, 0.2341], ["H", 0.6667, 0.1667, 0.2341], ["H", 0.8333, 0.5, 0.2341], ["H", 0.0, 0.8333, 0.2341], ["H", 1.0, 0.3333, 0.2341], ["O", 0.2345, 0.2714, 0.7086], ["O", 0.8402, 0.3482, 0.808], ["Al", 0.502, 0.3103, 0.894], ["Ba", 0.6273, 0.6337, 0.6161], ["O", 0.8324, 0.7935, 0.7814], ["Al", 0.3121, 0.7818, 0.8815], ["O", 0.6142, 0.0191, 0.8287], ["Ba", 0.3518, 0.6611, 0.6543], ["O", 0.3072, 0.8979, 0.8271], ["O", 0.4024, 0.2075, 0.8672], ["Ba", 0.9793, 0.6271, 0.6144], ["Ba", 0.1776, 0.3977, 0.5946], ["O", 0.9285, 0.5624, 0.7051], ["O", 0.6323, 0.3233, 0.5799], ["O", 0.1915, 0.6031, 0.6938], ["O", 0.4239, 0.4844, 0.965], ["Ba", 0.3084, 0.8594, 0.7735], ["O", 0.1525, 0.8536, 0.5838], ["O", 0.4675, 0.4608, 0.5806], ["Ba", 0.5754, 0.6357, 0.7914], ["O", 0.131, 0.0189, 0.642], ["O", 0.7344, 0.1108, 0.883], ["O", 0.9879, 0.7333, 0.8263], ["O", 0.135, 0.0066, 0.8497], ["O", 0.3498, 0.1457, 0.9649], ["Al", 0.1489, 0.8941, 0.8277], ["O", 0.4222, 0.4047, 0.9054], ["Al", 0.0133, 0.8702, 0.6607], ["Al", 0.8513, 0.8537, 0.9502], ["Ba", 0.9681, 0.9491, 0.5996], ["O", 0.2759, 0.7785, 0.9742], ["O", 0.6544, 0.3433, 0.9636], ["O", 0.5459, 0.852, 0.6269], ["Al", 0.444, 0.8625, 0.8299], ["O", 0.1316, 0.9449, 0.7956], ["O", 0.9541, 0.8858, 0.6918], ["O", 0.1267, 0.3114, 0.8339], ["Ba", 0.9941, 0.1023, 0.722], ["Ba", 0.2769, 0.219, 0.8145], ["Ba", 0.2376, 0.5525, 0.9399], ["O", 0.2129, 0.818, 0.7166], ["Ba", 0.8567, 0.7531, 0.8707], ["Ba", 0.6462, 0.0919, 0.7193], ["O", 0.4767, 0.8424, 0.8645], ["Al", 0.091, 0.6935, 0.6933], ["Al", 0.515, 0.1868, 0.9516], ["O", 0.841, 0.4, 0.6406], ["O", 0.4079, 0.7279, 0.8088], ["Ba", 0.9938, 0.1351, 0.8732], ["Ba", 0.8478, 0.3421, 0.9138], ["Al", 0.9711, 0.7771, 0.7924], ["Ba", 0.6337, 0.545, 0.9349], ["Ba", 0.8553, 0.7114, 0.7342], ["Ba", 0.6817, 0.4393, 0.6711], ["Ba", 0.2079, 0.237, 0.9363], ["Ba", 0.9803, 0.3607, 0.6732], ["Al", 0.3193, 0.7366, 0.7154], ["O", 0.5019, 0.1947, 0.9185], ["Ba", 0.7116, 0.8696, 0.6705], ["O", 0.3642, 0.6853, 0.5828], ["Al", 0.2501, 0.0519, 0.8765], ["O", 0.1764, 0.4079, 0.6397], ["O", 0.0838, 0.347, 0.9077], ["O", 0.9917, 0.4618, 0.5812], ["Ba", 0.8535, 0.1411, 0.7987], ["O", 0.5314, 0.3888, 0.8085], ["O", 0.006, 0.669, 0.772], ["O", 0.6658, 0.8378, 0.5805], ["O", 0.6838, 0.4284, 0.8876], ["Ba", 0.225, 0.9058, 0.9336], ["O", 0.611, 0.5354, 0.7467], ["Al", 0.6613, 0.9768, 0.8594], ["O", 0.8312, 0.6847, 0.5826], ["O", 0.8585, 0.7082, 0.9638], ["Ba", 0.757, 0.2234, 0.6065], ["O", 0.8823, 0.2176, 0.7505], ["O", 0.5143, 0.567, 0.6666], ["O", 0.0951, 0.7635, 0.6624], ["O", 0.8074, 0.8184, 0.9177], ["O", 0.3543, 0.766, 0.9141], ["O", 0.6976, 0.8473, 0.9638], ["O", 0.4828, 0.8178, 0.7005], ["Ba", 0.3316, 0.0034, 0.6179], ["Ba", 0.2923, 0.2795, 0.6592], ["Ba", 0.0855, 0.5455, 0.8219], ["Ba", 0.6473, 0.2848, 0.841], ["O", 0.8413, 0.1116, 0.6881], ["O", 0.3092, 0.6511, 0.7444], ["O", 0.0072, 0.4617, 0.9633], ["O", 0.5503, 0.2245, 0.6951], ["O", 0.5128, 0.9901, 0.582], ["Ba", 0.2951, 0.4724, 0.8699], ["Al", 0.5196, 0.8422, 0.5935], ["Al", 0.4809, 0.3168, 0.5927], ["O", 0.0007, 0.0045, 0.9628], ["O", 0.1895, 0.6257, 0.8674], ["O", 0.4738, 0.1, 0.7553], ["O", 0.2618, 0.9063, 0.8849], ["O", 0.3245, 0.1716, 0.5809], ["Ba", 0.6527, 0.3483, 0.7707], ["O", 0.8641, 0.7867, 0.6396], ["Ba", 0.0342, 0.4874, 0.7458], ["O", 0.4844, 0.3042, 0.626], ["Ba", 0.61, 0.9257, 0.9226], ["Ba", 0.4272, 0.5218, 0.7176], ["Ba", 0.3293, 0.0979, 0.7172], ["O", 0.1583, 0.0674, 0.9027], ["O", 0.5372, 0.0453, 0.9617], ["O", 0.771, 0.9076, 0.8561], ["O", 0.9272, 0.1598, 0.5783]]}, "definitions": "The barrier for holes is the channel's valence edge less the insulator's, and that for electrons is the insulator's conduction edge less the channel's. By our own rule, the glass's valence edge passes over one filled level for every 20 anions, which in oxides usually puts it 0.2 to 0.7 eV under the highest, and with nitrogen can put it further. Its conduction edge passes over up to as many empty levels that are spread over fewer than ten atoms.", "run_times": ["r²SCAN and HSE06 on the channel's crystal (4 atoms): 11 s on 16 vCPUs (Intel Xeon).", "melt, quench and vibrations of the glass with PET-MAD, 6 runs (99 atoms): 1,815 to 1,906 s each on 4 vCPUs (AMD EPYC).", "r²SCAN relaxation of the glass in the DFT code, 6 runs (99 atoms): 139 to 745 s each on 16 vCPUs (AMD EPYC, Intel Xeon).", "levels of the glass in the DFT code, once with HSE06 and twice with dielectric-dependent PBE0, 6 runs (99 atoms): 243 to 497 s each on 16 vCPUs (AMD EPYC, Intel Xeon).", "melt and quench of the insulator on the channel with PET-MAD, 10 runs (278 atoms): 665 to 1,303 s each on 16 vCPUs (AMD EPYC, Intel Xeon).", "r²SCAN relaxation of the stack in the DFT code, 10 runs (368 atoms): 548 to 1,265 s each on 16 vCPUs (AMD EPYC, Intel Xeon)."]}